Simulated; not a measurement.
{"formula": "MgMnB2O5", "space_group": "P-1", "property": "dielectric response", "method": {"name": "r²SCAN+U (U = 1.7 eV on Mn) finite displacements for the vibrations and the Born charges, by forces and Berry phases, and HSE06 perturbation theory for the electronic permittivity, at 0 K, in its magnetic order", "program": "dft", "known_error": "In our tests of this method on magnetic insulators in which HSE06 gave a value, most of them with a U, the electronic permittivity was typically 5% from the measured one (12 crystals, whose mean errors reached 10%), and the static one typically 7% (15, many measured at room temperature, whose mean errors reached 21%)."}, "notes": ["Perturbation theory here doesn't take r²SCAN with spin, so the electronic permittivity is HSE06's, on the same structure.", "The indices and the reflectance, at normal incidence, hold well below the gap and above the vibrations, and the polarisability is by Clausius and Mossotti's relation. A single permittivity is a mean over directions, and the single index and the reflectance follow from the mean electronic permittivity. The principal indices are listed lowest first, and the birefringence is their spread.", "Tensors have x along a and y in the plane of a and b, and a Born tensor is that of the atom at its site's listed position, with a row for each direction of the field. An element's sites are numbered in the structure's order.", "The listed frequencies are harmonic, at Γ and transverse, with each degenerate set given once. Stability away from Γ wasn't calculated.", "The remaining notes are on the crystal's structure and ground state.", "In our tests on oxides of divalent Mn or Ni, the gap in r²SCAN with a U was mostly too narrow, by up to 1.8 eV.", "r²SCAN+U can choose the wrong magnetic order, or give one to a crystal that really has none."], "structure": {"cell": {"a": 3.18, "b": 6.181, "c": 9.411, "alpha": 104.24, "beta": 89.98, "gamma": 92.13}, "sites": [["Mg", "2i", 0.2316, 0.3699, 0.0987], ["Mn", "2i", 0.2527, 0.7826, 0.6375], ["B", "2i", 0.3168, 0.3196, 0.6536], ["B", "2i", 0.3256, 0.8793, 0.165], ["O", "2i", 0.2117, 0.0905, 0.174], ["O", "2i", 0.2432, 0.2822, 0.5085], ["O", "2i", 0.2644, 0.52, 0.7512], ["O", "2i", 0.2645, 0.6953, 0.0519], ["O", "2i", 0.4681, 0.1407, 0.7044]], "relaxed_in": "r²SCAN+U (U = 1.7 eV on Mn)", "starting_structure": "a calculated one from the Materials Project"}, "values": {"static_permittivity": 8.16, "electronic_permittivity": 2.89, "ionic_permittivity": 5.27, "refractive_index": 1.7, "principal_refractive_indices": [1.648, 1.715, 1.734], "birefringence": 0.086, "reflectance_below_the_gap": 0.067, "electronic_polarisability_Å3_per_formula_unit": 8.26, "static_permittivity_tensor": [[8.64, -0.91, 0.11], [-0.91, 8.21, 0.42], [0.11, 0.42, 7.62]], "electronic_permittivity_tensor": [[2.78, -0.08, 0.07], [-0.08, 2.93, 0.06], [0.07, 0.06, 2.95]], "born_charges_e": [{"site": "Mg", "mean": 2.23, "tensor": [[2.1, -0.01, 0.01], [0, 2.19, 0], [-0.03, 0, 2.42]]}, {"site": "Mn", "mean": 2.3, "tensor": [[2.42, 0.05, -0.01], [0.06, 2.28, 0.17], [0.02, 0.14, 2.21]]}, {"site": "B1", "mean": 2.16, "tensor": [[1.12, -0.61, 0.22], [-0.61, 2.6, 0.16], [0.31, -0.16, 2.76]]}, {"site": "B2", "mean": 2.18, "tensor": [[1.43, -0.48, 0.62], [-0.51, 2.63, 0.16], [0.5, 0.56, 2.46]]}, {"site": "O1", "mean": -1.82, "tensor": [[-1.56, 0.33, 0], [0.32, -2.34, -0.12], [0.01, -0.16, -1.56]]}, {"site": "O2", "mean": -1.75, "tensor": [[-1.6, 0.05, -0.19], [0.08, -1.16, -0.03], [-0.19, 0.03, -2.47]]}, {"site": "O3", "mean": -1.77, "tensor": [[-1.27, 0.2, 0.08], [0.18, -2.2, -0.39], [0.06, -0.33, -1.84]]}, {"site": "O4", "mean": -1.78, "tensor": [[-1.33, -0.02, -0.15], [0, -1.78, -0.46], [-0.11, -0.61, -2.23]]}, {"site": "O5", "mean": -1.76, "tensor": [[-1.3, 0.48, -0.57], [0.47, -2.21, 0.51], [-0.57, 0.52, -1.75]]}], "infrared_active_frequencies_cm-1": [93, 175, 182, 195, 243, 260, 272, 317, 327, 345, 352, 393, 457, 526, 598, 674, 698, 702, 825, 1021, 1147, 1276, 1400, 1467], "permittivity_that_each_adds": [0.77, 0.51, 0.4, 0.24, 0.23, 0.07, 0.28, 0.24, 0.47, 0.31, 0.53, 0.31, 0.02, 0.02, 0.11, 0.17, 0.01, 0.02, 0.0, 0.03, 0.24, 0.07, 0.18, 0.03], "other_optical_frequencies_cm-1": [95, 110, 129, 166, 182, 205, 237, 257, 271, 305, 313, 318, 334, 350, 398, 460, 528, 622, 688, 694, 701, 836, 1022, 1180, 1278, 1386, 1456], "highest_polar_longitudinal_frequency_cm-1": 1547}, "ground_state": {"method": "r²SCAN+U", "program": "dft", "energy_above_hull_meV_per_atom": 0, "magnetic_order": "antiferromagnetic"}, "notes_on_the_results": {"notes": ["Of the 5.27 that the ions add to the mean permittivity, 0.77 comes from the vibration at 93 cm⁻¹ (kinetic energy 45% O, 41% Mn and 10% Mg), 0.53 from that at 352 cm⁻¹ (51% Mg and 40% O) and 0.51 from that at 175 cm⁻¹ (73% O and 21% Mn). The polar vibrations' mean frequency, weighted by what each adds and taken over inverse squares, is 188 cm⁻¹.", "The lowest optical vibration's kinetic energy is 45% O, 41% Mn and 10% Mg, and the highest one's 71% B and 29% O.", "The structure's symmetry forbids piezoelectricity.", "For comparison, the crystal was relaxed again and calculated wholly in PBEsol, with a U of 3.9 eV on Mn. Its volume there is 0.3% larger. Its gap on the k-mesh is then 3.78 eV. That gives a mean electronic permittivity of 3.14 and a static one of 8.77, with the lowest vibration at 89 cm⁻¹. That relaxation, and any run in PBEsol with phonons or Berry phases, count in this record's times, but not in its values."]}, "run_times": {"this_property": ["r²SCAN+U finite-difference Γ-point phonons with their ground state (36 atoms, 32 k-points, spin-polarised): 12 min on 16 vCPUs (AMD EPYC).", "r²SCAN+U single point with Berry-phase polarisation, 55 runs (36 atoms, 48 k-points, spin-polarised): 12 to 40 s each on 16 vCPUs, summing to 27 min.", "HSE06 single point (36 atoms, 8 k-points, spin-polarised): 31 s on 16 vCPUs (AMD EPYC).", "HSE06 DFPT permittivity and Born charges with their ground state (36 atoms, 8 k-points, further k-points of its own for the field's response, spin-polarised): 4.1 min on 32 vCPUs (AMD EPYC).", "PBEsol+U single point, 2 runs (36 atoms, spin-polarised): 6 s (32 k-points) and 28 s (120 k-points) on 16 vCPUs (AMD EPYC).", "PBEsol+U relaxation (36 atoms, 32 k-points, spin-polarised, 5 steps): 19 s on 16 vCPUs (AMD EPYC).", "PBEsol+U single point with band energies, 2 runs (36 atoms, 120 k-points, spin-polarised): 24 s (bands at 14 k-points) and 54 s (bands at 116 k-points) on 16 vCPUs (AMD EPYC).", "PBEsol+U DFPT Γ-point phonons, permittivity and Born charges with their ground state (36 atoms, 32 k-points, further k-points of its own for the field's response, spin-polarised): 2.8 min on 16 vCPUs (AMD EPYC).", "Together these used 14 vCPU-hours."]}}